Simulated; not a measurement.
{"formula": "CuC10N4H4S4Cl2", "space_group": "P-1", "property": "magnetic ordering temperature, exchange couplings and magnons", "method": {"name": "r²SCAN+rVV10 fit to collinear orders' energies, with a classical Monte Carlo", "program": "The DFT code and UppASD 6.0.2", "known_error": "Our tests had too few crystals with such spins to give its error."}, "notes": ["The couplings are from the energies of collinear orders, with the relaxed crystal held. 12 runs were made, in cells of up to 50 atoms. The k-meshes have 32 to 40 points.", "This fit gave KCuF₃ five times its measured temperature, so with spins on Cu its temperatures may be far too high.", "The Curie–Weiss temperature is much rougher than an ordering temperature, and can have the wrong sign where couplings compete.", "A coupling's neighbours are the number of such pairs that an atom of its first site has, on average.", "With the same couplings, quantum spins S would have mean-field and Curie–Weiss temperatures (S + 1)/S times as large as these classical ones.", "The remaining notes are on the crystal's structure and ground state.", "r²SCAN binds monovalent Cu in halides too weakly against divalent Cu and the metal, by 0.3 to 0.5 eV for each Cu atom in our tests against measurement. So it makes the real CuCl, CuBr and CuI unstable, and halides with less Cu too stable.", "Without a U, the gap in r²SCAN+rVV10 of a compound with moments on an open d shell can be several times too narrow.", "r²SCAN+rVV10 can choose the wrong magnetic order, or give one to a crystal that really has none."], "caution": "Some of these results are doubtful; see the notes after them.", "structure": {"cell": {"a": 3.807, "b": 7.917, "c": 11.31, "alpha": 99.29, "beta": 97.78, "gamma": 91.88}, "sites": [["Cu", "1a", 0, 0, 0], ["C", "2i", 0.0601, 0.6605, 0.8576], ["C", "2i", 0.0787, 0.5326, 0.7607], ["C", "2i", 0.1336, 0.1565, 0.2717], ["C", "2i", 0.134, 0.2943, 0.3696], ["C", "2i", 0.4076, 0.0471, 0.4629], ["N", "2i", 0.0192, 0.4448, 0.3539], ["N", "2i", 0.0389, 0.1811, 0.1582], ["H", "2i", 0.1278, 0.6405, 0.9499], ["H", "2i", 0.1708, 0.4082, 0.7751], ["S", "2i", 0.2534, 0.9613, 0.3112], ["S", "2i", 0.2956, 0.2557, 0.5138], ["Cl", "2i", 0.3448, 0.1716, 0.9205]], "relaxed_in": "r²SCAN+rVV10", "starting_structure": "a measured one from the Crystallography Open Database"}, "values": {"neel_temperature_K": 1.8, "mean_field_temperature_K": 4.4, "curie_weiss_temperature_K": -4.4, "model_keeps_the_order": true, "magnon_bandwidth_meV": 2.3, "fastest_magnon_speed_km_per_s": 2.0, "mean_spins_with_what_they_induce_μB": {"Cu": 1.0}, "chief_couplings": [{"pair": "Cu–Cu", "distance_Å": 3.81, "neighbours": 2, "spins": "opposed", "J_meV": -0.25}, {"pair": "Cu–Cu", "distance_Å": 7.92, "neighbours": 2, "spins": "opposed", "J_meV": -0.31}]}, "ground_state": {"method": "r²SCAN+rVV10", "program": "dft", "energy_above_hull_meV_per_atom": 293, "magnetic_order": "antiferromagnetic"}, "notes_on_the_results": {"notes": ["They are fitted to E = −Σ J e·e over pairs of unit vectors, so a positive J favours parallel spins. There are 3 couplings, out to 11.3 Å, which take in those of longer bonds. Of the couplings, 1 is too small to tell from none, and taken as none. The fit has no separate term for one bond within that reach. The fit misses the energies by 0.04 meV per spin, where those energies span 1.2 meV per spin. So large a misfit could hide weak couplings that matter, so the results are rough.", "All of one atom's couplings add up to: Cu +1.12 meV. In such a sum each counts as positive where it favours this order. In the model, parallel spins lie 1.1 meV per spin above this order, with the structure held.", "In the model this order is stable against every small turn, so no spiral, canting or other order lies lower.", "In one direction its order has next to no stiffness, since its layers or chains are hardly coupled or since couplings cancel, and a lone layer or chain of such spins never quite orders. So the Monte Carlo's figure is only an estimate: the temperature at which the order spreads across the finite sample that was simulated, or across one of its layers. Whether and where the real crystal orders would depend on its anisotropy and on quantum fluctuations, which are left out.", "The magnons are from linear spin-wave theory without anisotropy. The long waves' speed in the slowest direction couldn't be settled."]}, "run_times": {"this_property": ["r²SCAN+rVV10 single point, 12 runs (50 atoms, spin-polarised): from 19 s (32 k-points) to 35 s (40 k-points) on 16 vCPUs (AMD EPYC), summing to 5.3 min.", "UppASD, classical Heisenberg Monte Carlo temperature scan with the model's ground state and spin waves (2 spins and 4 couplings per cell, supercells of some thousands of spins): 30 s on 16 vCPUs (AMD EPYC).", "Together these used 93 vCPU-minutes."]}}